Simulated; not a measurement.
{"formula": "Ag4AuSb", "space_group": "Pm", "property": "Mössbauer parameters", "of": {"nucleus": "197Au"}, "method": {"name": "r²SCAN", "program": "dft", "known_error": "Those of linear gold(I) were 11 to 38% too small, and those of square-planar gold(III) up to 1.9 mm/s off, most of all where the measured one is near zero."}, "notes": ["Spin–orbit coupling is left out, which can move the gradients at and beside Au and Sb. In our tests it moved some heavy elements' by next to nothing, and Bi's in Bi₂Se₃ by over half.", "The remaining notes are on the crystal's structure and ground state.", "The crystal's structure is within 0.1 Å of space group Amm2."], "caution": "Some of these results are doubtful; see the notes after them.", "structure": {"cell": {"a": 3.036, "b": 4.755, "c": 8.022, "beta": 100.43}, "sites": [["Ag", "1a", 0, 0, 0], ["Ag", "1a", 0.3056, 0, 0.6314], ["Ag", "1b", 0.1064, 0.5, 0.2161], ["Ag", "1b", 0.756, 0.5, 0.5257], ["Au", "1a", 0.6531, 0, 0.3162], ["Sb", "1b", 0.4218, 0.5, 0.8589]], "relaxed_in": "r²SCAN", "starting_structure": "a calculated one from the Alexandria database"}, "values": {"sites": {"Au": {"isomer_shift_mm_per_s": null, "quadrupole_splitting_mm_per_s": -0.07}}}, "ground_state": {"method": "r²SCAN", "program": "dft", "energy_above_hull_meV_per_atom": 89, "magnetic_order": "none"}, "notes_on_the_results": {"notes": ["The parameters are for atoms at rest. Velocities are for the γ ray of 77.3 keV. The splitting has the sign of eQVzz, for the ground level's tabulated quadrupole moment Q of +547 mb (Stone, IAEA, INDC(NDS)-0833, 2021).", "At Au the isomer shift comes out as +0.98 mm/s.", "At Au, a coarser mesh of k-points changes the quadrupole splitting by 0.04 mm/s.", "So its gradient, in 10²¹ V/m², isn't given as a value: Vzz = −0.61 at 55° to its shortest bond (to Ag) and η = 0.62.", "By Löwdin's projections in the DFT code, Au's d orbitals hold 9.81 electrons, and dxy + dx²−y² − (dxz + dyz)/2 − dz² is 0.00, with z along the axis of Vzz. These counts move charge from anions to cations, so they compare only between sites with like neighbours, and to about 0.03 electron. A positive imbalance makes Vzz more positive, but uneven p orbitals, which aren't counted, often outweigh it.", "The isomer shift is against a source in Pt, from the density at the nucleus by a straight line that is fitted to the measured shifts of 12 sites. It misses those by nearly a fifth of their range, so the shift isn't given as a value."]}, "run_times": {"this_property": ["r²SCAN single point with electric field gradients (6 atoms, 3,520 k-points): 90 s on 16 vCPUs (Intel Xeon).", "r²SCAN single point with electric field gradients on a coarser k-mesh as a check (6 atoms, 1,694 k-points): 2.3 min on 4 vCPUs (Intel Xeon).", "r²SCAN single point (6 atoms, 780 k-points): 60 s on 4 vCPUs (AMD EPYC).", "Together these used 37 vCPU-minutes."]}}